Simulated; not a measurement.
{"formula": "V2Ni2Ga", "space_group": "Cmmm", "property": "orbital make-up of the electronic states", "method": {"name": "r²SCAN, with Löwdin's projections of the states", "program": "our DFT code", "known_error": "In our tests on 61 crystals, our DFT code and VASP agreed within 0.05 eV on a centre and 1 point on a share nine times in ten, but another choice of orbitals often changes a share by 10 to 60% of itself, and typically moves a centre by 0.1 eV, or by 0.3 for an early metal's d and 0.7 for a metal's p."}, "notes": ["Our DFT code projects the states on free atoms' orbitals, made orthogonal by Löwdin's method, and our own script averages over energy, so counts and shares are approximate.", "A shell's centre is the mean energy of the middle 80% of its filled states, over all its element's atoms, and its marks are the means around their 10% and 90% points. Its count includes its share of the bonds, so a formally empty shell has one too.", "Energies are from the Fermi level, and states are counted down to −12 eV, or −17 for V 3d, Ga 4s and Ga 4p. A shell may have gaps between its marks, so its centre is a mean and needn't be a level. Weight in a distant band can pull a mark far out, and the centre too.", "Densities of states are of both spins, and are converged to about 5%, except beside narrow peaks and in dips. Those at the Fermi level are averaged over about 0.1 eV, so beside a steep edge they take in its tail.", "The rest of the states lies in shells that aren't named, such as most elements' outer s, or in no orbital, as between the atoms. Most metals' empty p shells aren't projected on, so their neighbours' counts and shares take in part of that weight."], "caution": "The crystal's structure or ground state is in some doubt; see the notes after the results.", "structure": {"cell": {"a": 4.011, "b": 12.052, "c": 2.545}, "sites": [["V", "4i", 0, 0.1174, 0], ["Ni", "4j", 0, 0.302, 0.5], ["Ga", "2c", 0.5, 0, 0.5]], "relaxed_in": "r²SCAN", "starting_structure": "a calculated one from the Alexandria database"}, "values": {"filled_shells": {"V 3d": {"electrons_per_atom": 4.0, "centre_eV": -1.79, "lower_mark_eV": -4.2, "upper_mark_eV": -0.4}, "Ni 3d": {"electrons_per_atom": 8.8, "centre_eV": -2.27, "lower_mark_eV": -3.8, "upper_mark_eV": -0.9}, "Ga 4s": {"electrons_per_atom": 1.1, "centre_eV": -7.49, "lower_mark_eV": -9.9, "upper_mark_eV": -3.0}, "Ga 4p": {"electrons_per_atom": 2.6, "centre_eV": -3.76, "lower_mark_eV": -7.5, "upper_mark_eV": -1.0}}, "states_at_the_fermi_level_per_eV_per_atom": 0.64, "mean_states_per_eV_per_atom_in_ranges_from_the_fermi_level": {"−1.5 to 0 eV": 1.25, "−0.3 to 0 eV": 0.68, "0 to 0.3 eV": 0.56, "0 to 1.5 eV": 0.75}, "shares_at_the_fermi_level_percent": {"V 3d": 58, "Ni 3d": 28, "Ga 4p": 5, "Ga 4s": 1, "the rest": 7}, "states_at_the_fermi_level_per_eV_per_atom_of_its_element": {"V 3d": 0.93, "Ni 3d": 0.45, "Ga 4s": 0.034, "Ga 4p": 0.16}}, "ground_state": {"method": "r²SCAN", "program": "our DFT code", "energy_above_hull_meV_per_atom": 54, "magnetic_order": "antiferromagnetic"}, "notes_on_the_results": {"notes": ["Within 1.5 eV of the Fermi level the density of states, per eV and atom and averaged over about 0.1 eV, is highest (1.66) at the lower end of that range. Within 1.5 eV of the Fermi level it is lowest (0.46) at +0.35 eV.", "The remaining notes are on the crystal's structure and ground state.", "Only some starts reach its moments, and DFT often gives such a metal moments that the real one lacks, so this one's may not be real."]}, "run_times": {"this_property": ["Our DFT code, r²SCAN single point with density of states (10 atoms, 486 k-points, 2,816-point k-mesh for the density of states, spin-polarised): 66 s on 16 vCPUs (AMD EPYC)."]}}